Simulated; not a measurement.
{"formula": "RbAgLaCl5", "space_group": "C2/c", "property": "band gap", "method": {"name": "HSE06, without phonons or spin–orbit coupling, but for the values that name the coupling", "program": "dft"}, "notes": ["The change that spin–orbit coupling makes to the gap is from HSE06 made self-consistent with it."], "values": {"band_gap_eV": 4.97, "gap_type": "direct", "valence_top_at": "Γ", "conduction_bottom_at": "Γ", "least_direct_gap_eV": 4.97, "band_gap_with_spin_orbit_eV": 4.95, "least_direct_gap_with_spin_orbit_eV": 4.95}, "structure": {"cell": {"a": 8.652, "b": 12.386, "c": 9.973, "beta": 107.21}, "sites": [["Rb", "4e", 0, 0.3655, 0.25], ["Ag", "4e", 0, 0.6706, 0.25], ["La", "4a", 0, 0, 0], ["Cl", "4e", 0, 0.1018, 0.25], ["Cl", "8f", 0.1267, 0.1953, 0.6151], ["Cl", "8f", 0.1814, 0.4321, 0.9633]], "relaxed_in": "r²SCAN+rVV10", "starting_structure": "a calculated one from the Alexandria database"}, "ground_state": {"method": "r²SCAN+rVV10", "program": "dft", "energy_above_hull_meV_per_atom": 104, "band_gap_eV": 3.97, "magnetic_order": "none"}, "notes_on_the_results": {"on_the_method": {"known_error": "In our tests on ten ionic halides to which it gave 4 to 6 eV, HSE06 was 1.1 to 2.6 eV narrower than the measured band gap."}}, "run_times": {"this_property": ["HSE06 single point with band energies, 2 runs (16 atoms): 14 s (8 k-points, bands at 5 k-points) and 32 s (12 k-points, bands at 6 k-points) on 16 vCPUs.", "r²SCAN+SOC single point with band energies (16 atoms, 12 k-points, with a search for the band edges over many further k-points): 19 s on 16 vCPUs (Intel Xeon).", "HSE06+SOC single point (16 atoms, 8 k-points): 59 s on 16 vCPUs (AMD EPYC).", "r²SCAN single point (16 atoms, 18 k-points): 12 s on 4 vCPUs (Intel Xeon).", "r²SCAN single point (16 atoms, 84 k-points): 12 s on 16 vCPUs (Intel Xeon).", "r²SCAN single point with band energies, 2 runs (16 atoms, 18 k-points): 15 s (bands at 30 k-points) and 30 s (bands at 56 k-points) on 16 vCPUs.", "Together these used 49 vCPU-minutes."]}}